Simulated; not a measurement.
{"formula": "CeAg2Ge2", "space_group": "I4/mmm", "property": "surface energy and work function", "of": {"face": "(1 0 3)", "termination": "Ag, with Ge at 0.23 Å beneath it as cut"}, "method": {"name": "r²SCAN on a slab", "program": "dft", "known_error": "In our r²SCAN tests on four faces of Fe and Ni, work functions were 0.25 to 1.0 eV too low, and Fe's mean surface energy matched measurement; other magnets' are untested."}, "notes": ["The slab was started in the crystal's magnetic order, and no other was tried at the face.", "Its f electrons can settle in other orbitals than the crystal's, which isn't checked directly. In our tests that moved a metal's surface energy by about 0.1 J/m², and made an oxide's far too high.", "The surface stress is rough: in our test on one face of a metal, it went from 0.8 to 1.9 N/m with the mesh and the thickness.", "The moments are sizes, for each element's outermost atoms, however deep those lie. Each is within a sphere whose radius is about 0.4 of its atom's shortest bond, so a change in that bond at the face changes the value by that alone.", "The slab is bare and stoichiometric. A learned potential (PET-OMat) chose its cut and starting positions, from which r²SCAN relaxed it. A reconstruction may have been missed, and no other thickness was tried.", "The remaining notes are on the crystal's structure and ground state.", "r²SCAN leaves the 4f electron of trivalent Ce at the Fermi level, which can make an insulator a metal. A partly filled 4f shell has several states in r²SCAN, and a calculation can end in one that is up to 0.1 eV per atom above the lowest.", "r²SCAN can give a metal moments that are too large, or that the real one lacks, and can choose the wrong order."], "caution": "Some of these results are doubtful; see the notes after them.", "values": {"surface_energy_J_per_m2": 0.92, "work_function_eV": 3.87, "tensile_surface_stress_averaged_over_directions_N_per_m": 0.8, "outer_atoms_move_out_from_slab_middle_A": {"Ag": -0.32}, "moment_within_spheres_of_topmost_atoms_μB": {"Ce": 0.96}, "their_moment_within_spheres_in_the_crystal_μB": {"Ce": 0.95}}, "structure": {"cell": {"a": 4.308, "c": 11.046}, "sites": [["Ce", "2a", 0, 0, 0], ["Ag", "4d", 0, 0.5, 0.25], ["Ge", "4e", 0, 0, 0.3897]], "relaxed_in": "r²SCAN", "starting_structure": "a measured one from the Crystallography Open Database", "slab": {"atoms": 20, "thickness_A": 11.2, "surface_cell": {"a": 4.31, "b": 8.77, "gamma": 104.2}}}, "ground_state": {"method": "r²SCAN", "program": "dft", "energy_above_hull_meV_per_atom": 0, "magnetic_order": "ferromagnetic", "kind_of_order_is_decided_in_this_method": false}, "notes_on_the_results": {"notes": ["Those differ slightly, which adds to the error of any difference between the runs, and can by itself fail a check.", "The cut breaks 16.4 Ce–Ag (3.50 Å), 10.9 Ce–Ge (3.28 Å), 5.5 Ag–Ag (3.05 Å), 5.5 Ag–Ge (2.65 Å) and 2.7 Ge–Ge (2.44 Å) bonds per nm², for the two new faces together.", "The remaining notes are on the crystal's structure and ground state.", "The magnetic order is undecided, since the lowest states are too close to rank with confidence.", "The magnetic order is in doubt, since the runs that ranked the orders may have filled the orbitals differently.", "An earlier run with moments ended about 35 meV per atom below the ground state that is given, in a state of the electrons that the final runs didn't find again. So the crystal's energy is probably too high by about that, and the differences between its magnetic orders are in doubt."]}, "run_times": {"this_property": ["The learned potential PET-OMat, first guess at the structure, which DFT may not use (5 atoms): 9 s on 4 vCPUs (AMD EPYC).", "The learned potential PET-OMat, screening and relaxations of candidate slabs, 3 runs (at most 96 atoms): from 19 s (1 face) to 2.3 min (12 faces) on 16 vCPUs, summing to 3.2 min.", "r²SCAN relaxation in a fixed cell, 2 runs (spin-polarised, cell with vacuum): 2.1 min (20 atoms, 45 k-points, 5 steps) and 4.5 min (30 atoms, 30 k-points, 6 steps) on 16 vCPUs (AMD EPYC).", "r²SCAN single point, 5 runs (spin-polarised): from 82 s (5 atoms, 2,184 k-points) to 6.1 min (30 atoms, 63 k-points, cell with vacuum) on 16 vCPUs (AMD EPYC), summing to 15 min.", "r²SCAN relaxation in a fixed cell, 4 runs (spin-polarised, cell with vacuum): from 1.7 min (10 atoms, 81 k-points, 3 steps) to 13 min (15 atoms, 81 k-points, 5 steps) on 16 vCPUs (AMD EPYC), summing to 33 min.", "r²SCAN single point, 3 runs (spin-polarised): from 2.0 min (10 atoms, 169 k-points, cell with vacuum) to 7.5 min (20 atoms, 81 k-points, cell with vacuum) on 16 vCPUs (AMD EPYC), summing to 12 min.", "r²SCAN single point, 4 runs (spin-polarised): from 4.5 min (5 atoms, 2,873 k-points) to 18 min (15 atoms, 169 k-points, cell with vacuum) on 32 vCPUs (AMD EPYC), summing to 46 min.", "r²SCAN single point, with its SCF unconverged, 4 runs (spin-polarised): from 7.3 min (10 atoms, 972 k-points) to 15 min (15 atoms, 169 k-points, cell with vacuum) on 16 vCPUs (AMD EPYC), summing to 38 min.", "Together these used 53 vCPU-hours.", "These runs were for 6 cuts of its faces together."]}}